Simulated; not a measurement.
{"formula": "CsK2MnCl5", "space_group": "I4/mcm", "property": "effective masses", "method": {"name": "r²SCAN+U+rVV10 without spin–orbit coupling or phonons, as the bare bands' conductivity masses, averaged over each edge's carriers at 300 K", "program": "The DFT code and BoltzTraP2 26.3.1"}, "notes": ["A carrier's mass is the harmonic mean over directions.", "The distance to the next band is the least at one k-point, among the states within 0.1 eV of the edge.", "The moments are held in their order, which a real crystal may have lost at 300 K. Another order, even of nearly the same energy, can halve or double a heavy mass.", "Values are capped at 50 mₑ. A heavier mass is only rough, and the interpolation's noise can make it far too light.", "These masses can depend strongly on the U, and with the same U two codes differed by a quarter in one of our tests. Real carriers in such a crystal may hop as small polarons, which are left out.", "Coordinates of k are in the reciprocal axes of the conventional cell.", "The remaining notes are on the crystal's structure and ground state.", "In our tests on five chlorides and bromides, the gap in r²SCAN with a U was up to 1.5 eV too narrow.", "r²SCAN+U+rVV10 can choose the wrong magnetic order, or give one to a crystal that really has none."], "caution": "Some of these results are doubtful; see the notes after them.", "structure": {"cell": {"a": 8.549, "c": 14.299}, "sites": [["Cs", "4a", 0, 0, 0.25], ["K", "8h", 0.1618, 0.6618, 0], ["Mn", "4b", 0, 0.5, 0.25], ["Cl", "4c", 0, 0, 0], ["Cl", "16l", 0.1483, 0.6483, 0.3564]], "relaxed_in": "r²SCAN+U+rVV10 (U = 1.7 eV on Mn)", "starting_structure": "a calculated one from the Alexandria database"}, "values": {"electron_mass_mₑ": 41, "electron_masses_by_direction_mₑ": {"in the ab plane": 34, "along c": "over 50"}, "electron_density_of_states_mass_mₑ": 9.8, "effective_density_of_conduction_states_at_300_K_per_cm3": 7.7e+20, "conduction_bottom_at": "Γ", "distance_to_the_next_conduction_band_of_its_spin_eV": 0.02, "hole_mass_mₑ": 9.3, "hole_masses_by_direction_mₑ": {"in the ab plane": 32, "along c": 3.8}, "hole_density_of_states_mass_mₑ": 8.0, "effective_density_of_valence_states_at_300_K_per_cm3": 5.7e+20, "valence_top_at": "zone-boundary point k = (0, 0, 1)", "distance_to_the_next_valence_band_of_its_spin_eV": 0.0}, "ground_state": {"method": "r²SCAN+U+rVV10", "program": "dft", "energy_above_hull_meV_per_atom": 26, "magnetic_order": "antiferromagnetic"}, "notes_on_the_results": {"notes": ["Electrons, whose edge lies at Γ: 34.3 mₑ in the ab plane and 65 along c, with a harmonic mean of 40.7. Their density-of-states mass, with all bands and valleys, is 9.79 mₑ. At the edge's own wavevector, the next band of its spin lies 0.08 eV higher. Among the states within 0.1 eV of the edge, that vertical distance falls to about 0.02 eV."], "on_the_method": {"known_error": "We have no test on magnets or on bands as narrow as its electrons' and holes', whose masses depend strongly on the functional and the U, and whose real carriers often hop as small polarons."}}, "run_times": {"this_property": ["r²SCAN+U+rVV10 single point with band energies, 5 runs (18 atoms, 75 k-points, spin-polarised): from 18 s (bands at 18 k-points) to 3.0 min (bands at 320 k-points) on 16 vCPUs (Intel Xeon), summing to 7.5 min.", "BoltzTraP2, band interpolation and Boltzmann transport (18 atoms, 28 bands, 149 irreducible k-points): 5 s on 4 vCPUs (AMD EPYC).", "Together these used 2.0 vCPU-hours."]}}